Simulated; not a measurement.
{"step": "H in the O vacancy → the vacancy + H on a nearby anion, in a cell of charge +1", "site": "a vacancy of O", "place": "5.4 Å into the amorphous ZrO₂ from interface 1, amorphous ZrO₂ under amorphous Al₂O₃", "stack": "amorphous ZrO₂ on amorphous Al₂O₃", "series": ["the reactions of one O vacancy (at O56, a vacancy of O) in a stack of amorphous ZrO₂ on amorphous Al₂O₃, by the reagent", "the step H in the O vacancy → the vacancy + H on a nearby anion, in a cell of charge +1, at the O vacancy of amorphous ZrO₂ in a stack of amorphous ZrO₂ on amorphous Al₂O₃, by its depth at interface 1, amorphous ZrO₂ under amorphous Al₂O₃"], "model": "The clean cell has 250 atoms and is 11.0 × 11.0 Å in the plane. It repeats 12 Å of amorphous ZrO₂ and 11 Å of amorphous Al₂O₃, with no vacuum. The periodic stack has 12 Å of amorphous ZrO₂ and 11 Å of amorphous Al₂O₃, with two abrupt interfaces and no hydrogen. Both glasses were melted and quenched together, with walls to keep their cations from mixing, on the learned potential NEP89, and then annealed on the learned potential PET-MAD, while a restraint kept the layers from polarising along the normal. This one was chosen from 8 that r²SCAN relaxed, by their energies, gaps, built-in fields and odd coordinations. It was made with Hf, of which Zr then replaced all. r²SCAN aged it by keeping whichever of 294 local disturbances lowered it, and relaxed its atoms and its period at a fixed area. The glass rearranged a little on that replacement, with atoms moving by up to 1.3 Å. It is one model of many possible local structures.", "method": "Plane-wave PAW DFT in our DFT code, with waves that fade out about a cutoff of 510 eV and end at 561, the one k-point (¼, ¼, ¼) and 0.01 eV of Gaussian smearing. A model of springs sketched routes for this step, with its possible partners and the sides from which they meet. A learned potential followed those, and proposed 4 routes. The meta-GGA r²SCAN took a single point at each one's top, and relaxed the ends of the lowest 1, with all atoms free in a fixed lattice. It ran a climbing-image nudged elastic band of five inner images on 1 of them. The screened hybrid HSE06 then relaxed that route's ends and band again. The values in the double range-separated hybrid HISS are single points on HSE06's structures. A charge's periodic images are removed by this study's own solution of Komsa and Pasquarello's model for layered dielectrics. A band edge is the bulk's in the same functional, lined up by the potential in its layer. Every functional's start, top and end were solved with a search for lower electronic states. This is one step at one site of one model, and another mechanism can be lower. The energies have no vibrations, tunnelling or temperature.", "known_errors": "Against 10 measured activation energies of H₂'s reaction with dangling bonds and of the H's loss, with zero-point terms, HSE06 was 0.35 eV off on average (16% of their size). That missed our marks, but beat predicting no change between like cases. The others' mean misses were: HISS 0.36 eV (17%), r²SCAN 0.39 eV (18%). At the Si and Ge of a channel, its barriers counted from H₂ in the gas were on average 0.33 eV too low (21%), and its energies to free an H atom 0.48 eV too high (18%). Some of the measured barriers count from H₂ dissolved in the oxide, which could move that first error by 0.1 eV (6%) either way. Those are all in Si, SiGe, SiC or SiO₂, and no other material's, passivant's or step's energy was checked. In 162 cases drawn at random, a wider search from another seed found a top over 0.1 eV lower in r²SCAN for 11, by up to 1.05 eV (65% of its barrier). In 124 cases, VASP's r²SCAN barrier on the same structures differed by 0.01 eV on average (0.9%).", "notes": ["The two paths differ in whether Zr36–O184, Zr31–O99 and Zr36–O52 change, so some of the functionals' spread may come from that."], "conventions": "The reaction energy is the end's less the start's. Each is this route's own local minimum, with the reactants or the products side by side, and their lowest form can lie well under it. Atoms keep their numbers in the clean stack, but for added ones and the site's own H, which follow those, and z runs across the layers. Each near atom is given in one periodic image, so a bond may cross the cell's edge. An IAO charge is an atom's charge in our DFT code's intrinsic atomic orbitals. This thin cell's gap is wider than the bulk's, so it can hold a carrier on atoms that it would leave in a thick layer.", "bonds_in_HSE06": {"broken": ["Zr1–O43", "Zr9–H251", "Zr26–H251", "Zr36–O184"], "formed": ["Zr31–O99", "Zr36–O52", "O194–H251"]}, "barrier_eV": {"HSE06": 2.11, "HISS": 2.34, "r²SCAN": 2.07}, "reverse_barrier_eV": {"HSE06": 0.15, "HISS": 0.2, "r²SCAN": 0.07}, "reaction_energy_eV": {"HSE06": 1.96, "HISS": 2.14, "r²SCAN": 1.99}, "agreement_of_the_functionals": {"spread_of_the_barrier": "0.27 eV, or 13% of HSE06's barrier", "all_give_the_reaction_energy_one_sign": true}, "paths": {"HSE06": {"distance_along_it_angstrom": [0.0, 0.42, 0.99, 1.43, 1.91, 2.43, 2.88], "uncorrected_energy_eV": [0.0, 0.01, 0.02, 0.11, 0.9, 2.1, 1.95], "lengths_angstrom": {"Zr1–O43": [2.56, 2.58, 2.56, 2.65, 2.74, 2.79, 2.86], "Zr5–H251": [2.12, 2.13, 2.14, 2.11, 2.05, 2.1, 2.34], "Zr9–H251": [2.3, 2.28, 2.29, 2.39, 2.62, 2.87, 3.12], "Zr26–H251": [2.14, 2.14, 2.12, 2.15, 2.47, 2.83, 3.18], "Zr31–O99": [2.93, 2.83, 2.71, 2.55, 2.52, 2.53, 2.52], "Zr36–O52": [3.12, 2.91, 2.5, 2.42, 2.4, 2.38, 2.35], "Zr36–O184": [2.71, 2.86, 3.06, 3.14, 3.17, 3.17, 3.2], "O194–H251": [2.5, 2.48, 2.48, 2.33, 1.83, 1.2, 1.0]}}, "r²SCAN": {"distance_along_it_angstrom": [0.0, 0.35, 0.59, 0.95, 1.26, 1.58, 1.95], "uncorrected_energy_eV": [0.0, 0.02, 0.11, 0.65, 1.51, 2.07, 1.99], "lengths_angstrom": {"Zr1–O43": [2.53, 2.58, 2.63, 2.7, 2.74, 2.77, 2.84], "Zr5–H251": [2.15, 2.16, 2.12, 2.06, 2.06, 2.12, 2.31], "Zr9–H251": [2.27, 2.27, 2.38, 2.56, 2.7, 2.88, 3.09], "Zr26–H251": [2.14, 2.13, 2.18, 2.43, 2.64, 2.87, 3.15], "O194–H251": [2.49, 2.44, 2.31, 1.94, 1.58, 1.18, 1.01]}}}, "hydrogen's_vibrations_in_r²SCAN": {"moving_atoms_with_all_others_held": ["H251"], "harmonic_modes_per_cm": {"start": [858, 1044, 1211], "top": ["1037i", 902, 1499], "end": [839, 887, 2808]}, "zero_point_energy_to_add_eV": {"barrier": {"H": -0.044, "D": -0.031}, "reverse_barrier": {"H": -0.132, "D": -0.094}, "reaction_energy": {"H": 0.088, "D": 0.062}}}, "rates": {"about": "Estimates as (kT/h) exp(−barrier/kT), with any zero-point term above, and with no entropy or tunnelling. They are for atoms that already lie as at that end, so the supply of a reactant isn't in them. A barrier under 0.15 eV has none, nor has a path with no top between its ends, or an end that is held or that lies over a dip. The isotope ratio is from the harmonic partition functions of the modes above. An error of 0.1 eV is a factor of 18 at 125 °C, and of 6 at 400 °C.", "forward at 125 °C": {"log10_per_second": {"HSE06": -13.2, "HISS": -16.1, "r²SCAN": -12.7}, "spread_in_decades": 3.4, "rate_over_that_with_D_for_every_moving_H": 1.6}, "forward at 400 °C": {"log10_per_second": {"HSE06": -2.3, "HISS": -4.0, "r²SCAN": -2.0}, "spread_in_decades": 2.0, "rate_over_that_with_D_for_every_moving_H": 1.5}}, "electrons_in_HSE06": {"gap of amorphous ZrO₂, eV": 5.06, "start": {"iao_charges": {"H251": -0.31, "Zr5": 1.49, "Zr9": 1.54, "Zr26": 1.54, "O194": -0.8}, "localised orbitals over the valence edge of amorphous ZrO₂": [{"eV": -0.1, "spin": "both", "filling": 1.0, "largest_shares": {"O194": 0.18, "H251": 0.15, "O52": 0.06, "O175": 0.04}}]}, "top": {"iao_charges": {"H251": 0.12, "Zr5": 1.35, "Zr9": 1.45, "Zr26": 1.4, "O194": -0.8}, "localised orbitals over the valence edge of amorphous ZrO₂": [{"eV": 2.62, "spin": "both", "filling": 1.0, "largest_shares": {"H251": 0.29, "Zr26": 0.13, "O194": 0.13, "Zr9": 0.1}}, {"eV": 5.09, "spin": "both", "filling": 0.0, "largest_shares": {"Zr5": 0.1, "Zr9": 0.09, "Zr26": 0.06, "Zr16": 0.05}}]}, "end": {"iao_charges": {"H251": 0.32, "Zr5": 1.32, "Zr9": 1.39, "Zr26": 1.33, "O194": -0.79}, "localised orbitals over the valence edge of amorphous ZrO₂": [{"eV": 3.02, "spin": "both", "filling": 1.0, "largest_shares": {"Zr26": 0.19, "H251": 0.19, "Zr9": 0.15, "Zr5": 0.14}}]}}, "ends_in_HSE06": {"start": [{"atom": "H251", "bonds_angstrom": {"Zr5": 2.116, "Zr26": 2.145, "Zr9": 2.297}, "bond_angles_degrees": [100.9, 105.0, 108.3]}, {"atom": "Zr5", "bonds_angstrom": {"O52": 2.051, "O194": 2.053, "O92": 2.103, "H251": 2.116, "O249": 2.163, "O75": 2.207, "O207": 2.222}}, {"atom": "Zr9", "bonds_angstrom": {"O52": 1.974, "O106": 1.995, "O250": 2.056, "O54": 2.082, "O72": 2.188, "H251": 2.297}}, {"atom": "Zr26", "bonds_angstrom": {"O111": 1.942, "O246": 2.019, "O249": 2.116, "H251": 2.145, "O104": 2.163, "O54": 2.222}}, {"atom": "O194", "bonds_angstrom": {"Zr5": 2.053, "Zr6": 2.107, "Zr14": 2.194}, "bond_angles_degrees": [93.0, 128.1, 137.4]}], "end": [{"atom": "H251", "bonds_angstrom": {"O194": 0.996}}, {"atom": "Zr5", "bonds_angstrom": {"O52": 2.064, "O92": 2.076, "O249": 2.125, "O207": 2.15, "O194": 2.204, "O75": 2.303}}, {"atom": "Zr9", "bonds_angstrom": {"O106": 1.983, "O52": 2.067, "O250": 2.1, "O54": 2.109, "O72": 2.215}}, {"atom": "Zr26", "bonds_angstrom": {"O111": 1.952, "O246": 2.089, "O249": 2.179, "O104": 2.187, "O54": 2.189}}, {"atom": "O194", "bonds_angstrom": {"H251": 0.996, "Zr5": 2.204, "Zr6": 2.235, "Zr14": 2.371}, "bond_angles_degrees": [84.9, 87.9, 98.6, 103.1, 131.0, 139.4]}]}, "near_atoms_in_HSE06_angstrom": {"start": {"H251": [-0.25, 0.96, 0.06], "O194": [0.75, -1.22, -0.65], "Zr5": [0.81, 0.53, -1.72], "O213": [-0.24, -2.11, 1.48], "O52": [1.91, 1.91, -0.68], "Zr26": [-1.98, 2.13, -0.45], "Zr6": [-0.82, -2.62, -0.54], "Zr9": [1.18, 2.42, 1.08], "Zr14": [1.82, -2.12, 1.04], "O237": [2.82, -0.15, 1.21], "O249": [-0.51, 2.23, -1.98], "O90": [-2.51, -1.45, -0.09], "O54": [-0.82, 2.95, 1.26], "O92": [0.03, -0.74, -3.21], "O104": [-2.86, 1.35, 1.36], "O111": [-3.2, 1.05, -1.51], "O75": [2.71, -0.49, -2.2], "Zr36": [4.18, -0.22, -0.41], "O43": [0.35, -3.37, -2.3], "O51": [3.51, -2.2, -0.24], "O234": [1.07, -3.85, 0.13], "O207": [1.81, 1.56, -3.42], "Zr20": [1.66, -2.09, -3.29], "Zr7": [0.71, 3.4, -3.23], "Zr31": [5.07, -3.23, 0.66], "O184": [-5.38, -0.36, -2.71], "Zr1": [-1.53, -4.99, -2.94], "O99": [3.36, -5.41, -0.29]}, "top, those over 0.1 Å from the start": {"H251": [0.0, 0.0, 0.0], "O194": [0.5, -1.0, -0.44], "Zr5": [0.82, 0.63, -1.83], "O213": [-0.36, -2.13, 1.55], "O52": [2.17, 1.51, -0.54], "Zr26": [-1.89, 2.07, -0.41], "Zr14": [1.7, -2.14, 1.21], "O237": [2.66, -0.2, 1.39], "O249": [-0.36, 2.38, -1.93], "O90": [-2.68, -1.52, -0.1], "O111": [-3.02, 1.0, -1.57], "Zr36": [3.86, -0.15, -0.31], "O43": [0.47, -3.22, -2.21], "O51": [3.29, -2.14, -0.18], "O234": [0.96, -3.81, 0.2], "O207": [1.9, 1.65, -3.4], "Zr20": [1.74, -2.08, -3.36], "Zr7": [0.81, 3.48, -3.25], "Zr31": [4.91, -3.25, 0.57], "O184": [-5.2, -0.43, -2.81], "O99": [3.4, -5.12, -0.22]}, "end, those over 0.1 Å from the start": {"H251": [0.06, -0.36, 0.12], "O194": [0.53, -1.03, -0.45], "Zr5": [0.81, 0.67, -1.84], "O213": [-0.36, -2.11, 1.53], "O52": [2.18, 1.49, -0.53], "Zr26": [-1.87, 2.1, -0.42], "Zr6": [-0.9, -2.74, -0.5], "Zr14": [1.73, -2.18, 1.24], "O237": [2.66, -0.23, 1.4], "O249": [-0.38, 2.42, -1.97], "O90": [-2.68, -1.54, -0.11], "O92": [0.13, -0.71, -3.23], "O111": [-2.99, 0.98, -1.56], "Zr36": [3.84, -0.15, -0.31], "O43": [0.49, -3.19, -2.18], "O51": [3.29, -2.15, -0.18], "O234": [0.96, -3.83, 0.22], "O207": [1.9, 1.66, -3.4], "Zr20": [1.74, -2.06, -3.36], "Zr7": [0.83, 3.49, -3.27], "Zr31": [4.92, -3.25, 0.57], "O184": [-5.18, -0.44, -2.81], "O99": [3.4, -5.11, -0.21]}}, "run_times": ["r²SCAN relaxation in our DFT code (250 atoms): 46 s on 16 vCPUs (AMD EPYC).", "r²SCAN single point with a search for lower states in our DFT code, 4 runs (250 atoms): 138 to 908 s each on 16 vCPUs (AMD EPYC, Intel Xeon).", "sketches of the reaction's routes from a model of springs: 3 s on 2 vCPUs (Intel Xeon).", "searches for saddles and their ends with a learned potential, and not DFT (250 atoms): 40 s on one shared H100.", "r²SCAN single point in our DFT code, 4 runs (250 atoms): 38 to 81 s each on 16 vCPUs (AMD EPYC, AMD EPYC 9755, Intel Xeon).", "r²SCAN relaxation of a reaction's end in our DFT code, 2 runs (250 atoms): 72 to 184 s each on 16 vCPUs (AMD EPYC, Intel Xeon).", "r²SCAN elastic band in our DFT code (250 atoms): 1,557 s on 16 vCPUs (Intel Xeon).", "HSE06 relaxation in our DFT code (250 atoms): 357 s on 16 vCPUs (AMD EPYC).", "HSE06 single point with a search for lower states in our DFT code (250 atoms): 613 s on 32 vCPUs (AMD EPYC).", "HSE06 relaxation of a reaction's end in our DFT code (250 atoms): 2,960 s on 16 vCPUs (Intel Xeon).", "HSE06 relaxation of a reaction's end in our DFT code (250 atoms): 19 s on one H100.", "HSE06 elastic band in our DFT code (250 atoms): 79 s on one H100.", "HSE06 single point with a search for lower states in our DFT code, 3 runs (250 atoms): 40 to 44 s each on one H100.", "HISS single point with a search for lower states in our DFT code, 3 runs (250 atoms): 56 to 113 s each on one H100.", "HISS single point with a search for lower states in our DFT code (250 atoms): 638 s on 32 vCPUs (AMD EPYC).", "r²SCAN displacements of hydrogen in our DFT code, 3 runs (250 atoms): 134 to 195 s each on 16 vCPUs (AMD EPYC, Intel Xeon)."]}